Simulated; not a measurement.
{"formula": "Sc3FeC4", "space_group": "Immm", "property": "phonon spectrum", "method": {"name": "harmonic phonons by finite displacements in r²SCAN", "program": "The DFT code for the forces and phonopy 4.13 for the interpolation, with our own scripts for the force constants and sums", "known_error": "In our tests on crystals that r²SCAN makes magnetic metals, the highest optical frequency at Γ, without any longitudinal shift, was typically 4% from the measured one and at worst 19% (12 crystals), but it gave a stable ferromagnet (hcp Co) a large imaginary mode in two programs."}, "notes": ["The force constants are from frozen waves at 14 distinct wavevectors, on a superlattice that is at least 13 Å across.", "The k-mesh stands for a supercell 41 Å across, and not the 48 or more that we aim at in a metal, to keep within our limits on one calculation's memory and time.", "In its magnetic state the force constants repeat in a cell 2 times the primitive one, in which modes are counted.", "The electrons are smeared by 0.15 eV, which weakens any anomaly that comes from the Fermi surface.", "The modes are counted in a larger cell than the crystal's primitive one, and each wave holds several of the crystal's own. So Γ, the zone's boundary and a wave that doubles the cell are here the larger cell's, and no frequency counts as the crystal's value at one of those.", "The sums over the modes are given whether or not the crystal survives to each temperature, and leave out anharmonicity, thermal expansion, the electrons' part and the spins' part.", "The forces are those of its calculated ferrimagnetic order at 0 K.", "The k-points can move a metal's low modes far: in our tests a denser mesh raised one by half in one metal, and made a large imaginary one real in another.", "An instability that the Fermi surface causes between the calculated wavevectors could be missed, as could a weak one to a uniform strain.", "The Debye temperature is that of a Debye spectrum with the same mean frequency, and can lie far from the usual one, which rests on the sound waves.", "Wavevectors q are in the reciprocal axes of the conventional cell.", "The remaining notes are on the crystal's structure and ground state.", "r²SCAN can give a metal moments that are too large, or that the real one lacks, and can choose the wrong order."], "caution": "The crystal's structure or ground state is in some doubt; see the notes after the results.", "structure": {"cell": {"a": 3.429, "b": 4.368, "c": 11.973}, "sites": [["Sc", "2a", 0, 0, 0], ["Sc", "4j", 0.5, 0, 0.3114], ["Fe", "2c", 0.5, 0.5, 0], ["C", "8l", 0, 0.334, 0.3758]], "relaxed_in": "r²SCAN", "starting_structure": "a measured one from the Crystallography Open Database"}, "values": {"has_imaginary_modes": false, "highest_frequency_cm-1": 1049, "dispersion_in_the_larger_cell_cm-1": {"(ζ, 0, 0)": {"ζ = 0": [0, 0, 0, 183, 185, 186, 201, 202, 207, 231, 232, 238, 239, 250, 262, 269, 274, 289, 296, 304, 311, 315, 316, 320, 401, 401, 404, 426, 434, 438, 442, 466, 466, 469, 479, 487, 488, 502, 505, 528, 583, 603, 638, 645, 960, 985, 1029, 1035], "ζ = 1/2": [150, 176, 187, 206, 216, 217, 228, 229, 242, 246, 250, 251, 252, 265, 266, 270, 272, 298, 313, 315, 316, 322, 323, 333, 386, 418, 454, 454, 459, 464, 467, 468, 486, 487, 494, 498, 517, 526, 542, 543, 578, 590, 625, 637, 961, 985, 987, 990], "ζ = 1": [125, 128, 151, 158, 183, 186, 187, 198, 199, 203, 222, 232, 242, 248, 251, 259, 270, 276, 296, 300, 311, 314, 317, 325, 404, 406, 407, 428, 428, 440, 452, 464, 470, 473, 479, 485, 488, 496, 505, 533, 561, 601, 645, 652, 959, 986, 999, 1049]}, "(0, ζ, 0)": {"ζ = 0": [0, 0, 0, 183, 185, 186, 201, 202, 207, 231, 232, 238, 239, 250, 262, 269, 274, 289, 296, 304, 311, 315, 316, 320, 401, 401, 404, 426, 434, 438, 442, 466, 466, 469, 479, 487, 488, 502, 505, 528, 583, 603, 638, 645, 960, 985, 1029, 1035], "ζ = 1/2": [72, 74, 118, 175, 182, 186, 194, 199, 203, 217, 221, 239, 244, 253, 257, 269, 274, 285, 293, 299, 307, 315, 320, 322, 402, 404, 405, 427, 431, 439, 449, 465, 467, 468, 481, 489, 491, 498, 502, 532, 571, 602, 645, 646, 960, 985, 1011, 1045], "ζ = 1": [125, 128, 151, 158, 183, 186, 187, 198, 199, 203, 222, 232, 242, 248, 251, 259, 270, 276, 296, 300, 311, 314, 317, 325, 404, 406, 407, 428, 428, 440, 452, 464, 470, 473, 479, 485, 488, 496, 505, 533, 561, 601, 645, 652, 959, 986, 999, 1049]}, "(0, 0, ζ)": {"ζ = 0": [0, 0, 0, 183, 185, 186, 201, 202, 207, 231, 232, 238, 239, 250, 262, 269, 274, 289, 296, 304, 311, 315, 316, 320, 401, 401, 404, 426, 434, 438, 442, 466, 466, 469, 479, 487, 488, 502, 505, 528, 583, 603, 638, 645, 960, 985, 1029, 1035], "ζ = 1/2": [72, 74, 118, 175, 182, 186, 194, 199, 203, 217, 221, 239, 244, 253, 257, 269, 274, 285, 293, 299, 307, 315, 320, 322, 402, 404, 405, 427, 431, 439, 449, 465, 467, 468, 481, 489, 491, 498, 502, 532, 571, 602, 645, 646, 960, 985, 1011, 1045], "ζ = 1": [125, 128, 151, 158, 183, 186, 187, 198, 199, 203, 222, 232, 242, 248, 251, 259, 270, 276, 296, 300, 311, 314, 317, 325, 404, 406, 407, 428, 428, 440, 452, 464, 470, 473, 479, 485, 488, 496, 505, 533, 561, 601, 645, 652, 959, 986, 999, 1049]}}, "density_of_states": {"bin_width_cm-1": 100, "percent_of_modes": [1, 10, 28, 12, 25, 11, 4, 0, 0, 7, 2]}, "mean_frequency_cm-1": 412, "mean_frequency_by_element_cm-1": {"Sc": 265, "Fe": 242, "C": 564}, "debye_temperature_of_the_mean_frequency_K": 790, "widest_gap_cm-1": 305, "branch_groups": [{"branches": 24, "range_cm-1": [0, 337], "kinetic_energy_percent": {"Sc": 70, "Fe": 24}}, {"branches": 16, "range_cm-1": [385, 548], "kinetic_energy_percent": {"C": 91}}, {"branches": 2, "range_cm-1": [561, 603], "kinetic_energy_percent": {"C": 99}}, {"branches": 2, "range_cm-1": [625, 652], "kinetic_energy_percent": {"C": 98}}, {"branches": 4, "range_cm-1": [957, 1049], "kinetic_energy_percent": {"C": 99}}], "zero_point_energy_meV_per_atom": 76.6, "vibrational_free_energy_meV_per_atom": {"50 K": 77, "100 K": 76, "200 K": 70, "298 K": 58, "600 K": -14, "1000 K": -164}, "vibrational_entropy_J_per_K_mol_atoms": {"50 K": 0.3, "100 K": 2.3, "200 K": 8.9, "298 K": 15.3, "600 K": 29.7, "1000 K": 41.7}, "isochoric_heat_capacity_J_per_K_mol_atoms": {"50 K": 1.0, "100 K": 5.6, "200 K": 13.7, "298 K": 18.1, "600 K": 22.7, "1000 K": 24.1}, "isochoric_specific_heat_at_298_K_J_per_g_K": 0.605, "mean_on_site_force_constant_N_per_m": {"Sc": 204, "Fe": 214, "C": 256}, "rms_displacement_along_one_axis_at_298_K_Å": {"Sc": 0.059, "Fe": 0.058, "C": 0.065}, "rms_displacement_along_one_axis_at_0_K_Å": {"Sc": 0.039, "Fe": 0.037, "C": 0.054}, "rms_displacement_by_axis_at_298_K_Å": {"Sc": {"a": 0.06, "b": 0.058, "c": 0.058}, "Fe": {"a": 0.065, "b": 0.053, "c": 0.056}, "C": {"a": 0.07, "b": 0.06, "c": 0.065}}}, "ground_state": {"method": "r²SCAN", "program": "dft", "energy_above_hull_meV_per_atom": 0, "magnetic_order": "ferrimagnetic"}, "notes_on_the_results": {"notes": ["At Γ the optical modes are at 183, 185, 186, 201, 202, 207, 231, 232, 238, 239, 250, 262, 269, 274, 289, 296, 304, 311, 315, 316, 320, 401, 401, 404, 426, 434, 438, 442, 466, 466, 469, 479, 487, 488, 502, 505, 528, 583, 603, 638, 645, 960, 985, 1029 and 1035 cm⁻¹.", "On the zone's boundary, where a wave doubles the cell, the lowest mode at each point is 106 cm⁻¹ at q = (0, 1/4, 1/4), 125 cm⁻¹ at q = (0, 0, 1), 136 cm⁻¹ at q = (0, 1/4, 3/4), 147 cm⁻¹ at q = (1/2, 1/4, 1/4) and 149 cm⁻¹ at q = (1/2, 0, 1/2). The softest has 57% of its kinetic energy on Sc, 25% on Fe and 18% on C, and moves the atoms mostly along a.", "The dispersion's lines are in the reciprocal axes of the conventional cell, and run from Γ up to the wave that doubles the cell in which modes are counted, so each point also has the modes that are folded onto it. The moments make some equivalent directions unlike. Each line is only one of those, and its indices don't say which.", "The remaining notes are on the crystal's structure and ground state.", "In its magnetic order, a distortion shifts atoms by up to 0.02 Å, which is averaged out in the structure that is given."]}, "run_times": {"this_property": ["r²SCAN single point, 295 runs (spin-polarised): from 26 s (16 atoms, 288 k-points) to 10 min (64 atoms, 72 k-points) on 16 vCPUs, summing to 15 h.", "phonopy, phonon spectrum and thermal properties from given force constants (16 atoms): 3 s on 4 vCPUs (AMD EPYC).", "phonopy, phonon density of states from given force constants (16 atoms): 2 s on 4 vCPUs (AMD EPYC).", "phonopy, phonon dispersion from given force constants (16 atoms): 2 s on 4 vCPUs (AMD EPYC).", "Together these used 240 vCPU-hours."]}}